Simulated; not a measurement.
{"material": "Ni(111) on Na₂O(111) (antifluorite structure)", "family": "metal films on oxides and halides", "design": {"metal": "Ni(111)", "substrate": "Na2O(111)"}, "interface": "Ni(111) on Na₂O(111) (antifluorite structure)", "metal_structure": "fcc", "model": "A clean film on a clean face, at 0 K. It is strained to a common cell with at least six of its atoms to a layer, and never to a smaller one or a multiple of that, even where the two lattices match, so it usually meets the face at many different sites. The work of adhesion is the work to part them, or twice the metal's surface energy if that is less. The contact angle follows from it by the Young–Dupré equation.", "method": "r²SCAN+rVV10 with PAW at 450 eV, in the DFT code. The learned potential PET-MAD searched for the face's reconstruction and the film's placing, and DFT relaxed the lowest that it found, with the ceramic's lower half held and the film's outer layers rigid. There is no dipole correction. Each material's crystal and surface energy, and an insulator's band edges, were calculated once beforehand, and aren't among this design's timed runs.", "check_against_measurements": {"summary": "The work of adhesion was compared with published wetting, mostly read at second hand (Harding 1970, Ogino 1973, Li 1992, Gladkikh 2015, and others). Nearly all is of liquid drops, whose works were divided by 0.78, the median ratio of the liquids' measured tensions to the calculated surface energies. On 46 pairs, changes were 0.73 J/m² off, against 0.84 for predicting none, but changes of substrate alone were no better than predicting none, and Fe, Co and Ni on silica came out about 1 J/m² too low. So the least change is supported only for a change of metal. A single contact angle, fitted to all pairs, does better, at 0.60. Pairs that reacted in the laboratory were left out, though some are allowed here, such as Ti on MgO. The angle was not scored, and the height and the barrier are unchecked. Three pairs that were found later, on Y₂O₃ and BaTiO₃, were missed by 0.4 to 0.6 J/m², and leave those figures nearly as they are. Only 16 of the listed crystals were compared, so the rest are unchecked, as are films of Sb, Bi and compounds.", "properties": {"work of adhesion": {"bar": "missed, with an error in a change of 0.73 J/m² where at most 0.45 was allowed, and 73% of signs right where 80% were needed", "least_change_taken_as_resolved": "0.8 J/m²"}}, "failed": {"a work of adhesion's change between two substrates": "an error in a change of 0.68 J/m², against a bar of 0.45 and 0.60 for predicting no change"}}, "known_limit": "The work to part is the strained film's, while the metal's surface energy is the unstrained one. The contact angle, the cap on the work of adhesion and any interface energy therefore mix the two, and may be biased where the strain changes the film's area by over 5%, as it does in this cell. The size of that bias wasn't calculated.", "warnings": ["The pair was screened for reactions by a potential with no spin, which can miss this metal's."], "work_of_adhesion_J_per_m2": 0.62, "work_to_part_J_per_m2": 0.62, "work_to_part_before_sides_relax_J_per_m2": 0.67, "work_to_part_by_PET_MAD_J_per_m2": 0.49, "given_back_as_sides_relax_J_per_m2": {"film": 0.01, "ceramic": 0.03}, "contact_angle_degrees": 138, "metal_surface_energy_J_per_m2": 2.47, "ceramic_surface_energy_mean_of_both_faces_J_per_m2": 0.49, "first_layer_above_highest_ceramic_atom_angstrom": 2.76, "first_layer_to_nearest_ceramic_atom": {"Ni–Na": {"least_angstrom": 2.84, "mean_angstrom": 3.09, "film_atoms": 7, "film_atoms_near_the_least": 7, "near_means_within_angstrom": 0.35}, "Ni–O": {"least_angstrom": 3.76, "mean_angstrom": 3.98, "film_atoms": 7, "film_atoms_near_the_least": 6, "near_means_within_angstrom": 0.35}}, "in_the_top_angstrom_of_a_cell_of_the_bare_face": "1 Na and 1 O", "area_angstrom2": 39.0, "film_principal_strains": [0.0345, 0.0345], "angle_as_laid_between_film_shortest_in_plane_bond_and_face_shortest_repeat_degrees": 10.9, "k_mesh": [4, 4, 1], "electron_barrier_with_HSE06_edges_eV": 2.52, "ceramic_HSE06_gap_on_its_mesh_eV": 3.55, "barrier_range_over_the_middle_atoms_eV": 0.03, "barrier_definition": "The bulk's HSE06 conduction edge, lined up on the electrostatic potential at the slab's middle atoms, less the slab's r²SCAN+rVV10 Fermi level. The range is the span of those atoms' line-ups. That span is between single sites of a thin, relaxed slab, and isn't the mean's error. In 173 test designs the innermost atoms alone moved the mean by at most about 0.25 eV.", "bulk_HSE06_and_r2SCAN_edges_seconds_on_16_CPUs": 11, "crystals": ["Na₂O is indexed in Fm-3m, with a = 5.478 Å, as DFT relaxed it. It started from the Crystallography Open Database's entry 1010876, which PET-MAD relaxed first."], "structure_relaxed_by_PET_MAD": {"cell_angstrom": [[-5.81, 3.354, 0.0], [-5.81, -3.354, 0.0], [0.0, 0.0, 27.722]], "elements": ["Na", "Na", "Na", "O", "O", "O", "Na", "Na", "Na", "Na", "Na", "Na", "O", "O", "O", "Na", "Na", "Na", "Na", "Na", "Na", "O", "O", "O", "Na", "Na", "Na", "Ni", "Ni", "Ni", "Ni", "Ni", "Ni", "Ni", "Ni", "Ni", "Ni", "Ni", "Ni", "Ni", "Ni", "Ni", "Ni", "Ni", "Ni", "Ni", "Ni", "Ni", "Ni", "Ni", "Ni", "Ni", "Ni", "Ni", "Ni"], "positions_angstrom": [[-3.875, 2.235, 5.5], [-5.812, -1.12, 5.5], [-7.748, 2.235, 5.5], [-5.812, 1.116, 6.307], [-1.938, 1.116, 6.307], [-9.685, 1.116, 6.307], [-7.748, -0.002, 7.095], [-3.875, -0.002, 7.095], [-5.812, 3.353, 7.095], [-5.81, 1.118, 8.681], [-1.937, 1.118, 8.681], [-9.684, 1.118, 8.681], [-7.747, 0.0, 9.472], [-3.873, 0.0, 9.472], [0.0, 0.0, 9.472], [-3.875, 2.233, 10.296], [-5.811, -1.12, 10.296], [-7.746, 2.234, 10.296], [-7.751, -0.003, 11.915], [-3.874, -0.003, 11.915], [-5.813, 3.354, 11.915], [-3.878, 2.233, 12.618], [-5.814, -1.12, 12.617], [-7.749, 2.234, 12.619], [-5.812, 1.114, 13.585], [-1.94, 1.114, 13.599], [-3.876, -2.241, 13.588], [-15.262, -0.798, 16.375], [-12.788, -1.286, 16.364], [-16.086, 1.594, 16.368], [-13.606, 1.106, 16.443], [-16.936, -2.731, 16.374], [-20.238, 0.138, 16.376], [-17.753, -0.342, 16.367], [-16.374, 0.152, 18.285], [-13.888, -0.342, 18.305], [-11.4, -0.812, 18.284], [-14.721, 2.072, 18.306], [-18.024, -1.767, 18.305], [-15.545, -2.249, 18.286], [-18.861, 0.624, 18.284], [-17.481, 1.106, 20.22], [-14.991, 0.627, 20.22], [-12.501, 0.148, 20.22], [-10.011, -0.332, 20.22], [-19.141, -0.811, 20.22], [-16.651, -1.29, 20.22], [-14.161, -1.769, 20.22], [-15.268, -0.811, 22.222], [-12.778, -1.29, 22.222], [-16.098, 1.585, 22.222], [-13.608, 1.106, 22.222], [-16.928, -2.728, 22.222], [-20.248, 0.148, 22.222], [-17.758, -0.332, 22.222]]}, "structure_relaxed_by_DFT": {"cell_angstrom": [[-5.81, 3.354, 0.0], [-5.81, -3.354, 0.0], [0.0, 0.0, 27.722]], "elements": ["Na", "Na", "Na", "O", "O", "O", "Na", "Na", "Na", "Na", "Na", "Na", "O", "O", "O", "Na", "Na", "Na", "Na", "Na", "Na", "O", "O", "O", "Na", "Na", "Na", "Ni", "Ni", "Ni", "Ni", "Ni", "Ni", "Ni", "Ni", "Ni", "Ni", "Ni", "Ni", "Ni", "Ni", "Ni", "Ni", "Ni", "Ni", "Ni", "Ni", "Ni", "Ni", "Ni", "Ni", "Ni", "Ni", "Ni", "Ni"], "positions_angstrom": [[-3.875, 2.235, 5.5], [-5.812, -1.12, 5.5], [-7.748, 2.235, 5.5], [-5.812, 1.116, 6.307], [-1.938, 1.116, 6.307], [-9.685, 1.116, 6.307], [-7.748, -0.002, 7.095], [-3.875, -0.002, 7.095], [-5.812, 3.353, 7.095], [-5.81, 1.118, 8.681], [-1.937, 1.118, 8.681], [-9.684, 1.118, 8.681], [-7.747, 0.0, 9.472], [-3.873, 0.0, 9.472], [0.0, 0.0, 9.472], [-3.874, 2.235, 10.275], [-5.811, -1.118, 10.276], [-7.746, 2.236, 10.276], [-7.751, -0.001, 11.904], [-3.874, -0.003, 11.903], [-5.811, 3.355, 11.902], [-3.877, 2.233, 12.626], [-5.813, -1.117, 12.626], [-7.746, 2.234, 12.626], [-5.813, 1.116, 13.55], [-1.939, 1.117, 13.552], [-3.876, -2.238, 13.563], [-15.26, -0.798, 16.33], [-12.79, -1.28, 16.302], [-16.08, 1.6, 16.308], [-13.606, 1.111, 16.387], [-16.934, -2.723, 16.327], [-20.239, 0.143, 16.329], [-17.752, -0.343, 16.304], [-16.375, 0.155, 18.26], [-13.881, -0.335, 18.285], [-11.394, -0.812, 18.258], [-14.716, 2.07, 18.287], [-18.026, -1.763, 18.285], [-15.541, -2.246, 18.266], [-18.856, 0.631, 18.259], [-17.478, 1.107, 20.225], [-14.988, 0.628, 20.225], [-12.498, 0.149, 20.225], [-10.008, -0.33, 20.225], [-19.138, -0.81, 20.225], [-16.648, -1.289, 20.225], [-14.158, -1.768, 20.225], [-15.265, -0.81, 22.226], [-12.775, -1.289, 22.226], [-16.095, 1.586, 22.226], [-13.605, 1.107, 22.226], [-16.925, -2.727, 22.226], [-20.245, 0.149, 22.226], [-17.755, -0.33, 22.226]]}, "run_times": ["search of a film's placings with PET-MAD (55 atoms): 36 s on 16 vCPUs (AMD EPYC).", "r²SCAN+rVV10 relaxation of a slab, 5 runs (27 to 55 atoms): 32 to 221 s each on 16 vCPUs (AMD EPYC, Intel Xeon).", "r²SCAN+rVV10 levels of a slab (55 atoms): 101 s on 16 vCPUs (AMD EPYC)."]}